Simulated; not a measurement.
{"formula": "Rb2C2", "space_group": "Pnma", "property": "relaxed structure and formation energy", "method": {"name": "r²SCAN", "program": "dft", "known_error": "On alloys and other crystals with few anions or none in our tests, it missed measured formation enthalpies by 0.05 eV per atom and volumes by 1.5% on average. Its competing phases and elements may have used any of our builds. Put on one zero, their energies agreed within 0.13 meV per atom in nine of ten, but about one magnetic run in fifty ended in another state."}, "notes": ["A learned potential took the relaxation's first steps, and DFT finished it. No distortion of lower symmetry was looked for, except any that an order of spins or orbitals brings, so the crystal may be unstable against one.", "The hull is built from a list of measured and predicted phases of these elements, in the same method. Most of those were relaxed by a learned potential and then loosely by DFT, which in a few left the potential's cell as it was.", "A label such as Rb1 counts that element's sites, in the structure's order.", "The formation energy is relative to bcc Rb and graphite.", "Our list of phases has no other structure of this formula, so none was compared.", "The gap in r²SCAN is typically 20 to 30% too narrow, by our tests."], "structure": {"cell": {"a": 9.345, "b": 4.759, "c": 9.757}, "sites": [["Rb", "4c", 0.0116, 0.25, 0.1713], ["Rb", "4c", 0.1623, 0.25, 0.5731], ["C", "4c", 0.2091, 0.25, 0.9086], ["C", "4c", 0.3312, 0.25, 0.8539]], "relaxed_in": "r²SCAN", "before_relaxation": {"source": "a calculated one from the Materials Project", "space_group": "Pnma", "cell": {"a": 9.475, "b": 4.801, "c": 9.855}, "sites": [["Rb", "4c", 0.0129, 0.25, 0.1685], ["Rb", "4c", 0.1608, 0.25, 0.5723], ["C", "4c", 0.2106, 0.25, 0.9093], ["C", "4c", 0.3313, 0.25, 0.8533]]}}, "values": {"formation_energy_eV_per_atom": 0.184, "energy_above_hull_meV_per_atom": 217, "cohesive_energy_eV_per_atom": 4.0, "band_gap_eV": 3.99, "gap_is_direct": false, "least_direct_gap_eV": 4.02, "density_g_per_cm3": 2.98, "volume_Å3_per_atom": 27.12, "magnetic_order": "none", "dimensions_of_bonding": 3, "is_polar": false, "nearest_neighbours_Å": {"C–C": 1.26, "Rb–C": 3.11}, "neighbours": {"Rb1": "5 C (1 at 3.16, 2 at 3.24 and 2 at 3.32 Å) [RbC₅ square pyramid]", "Rb2": "7 C at 3.11 to 3.30 Å", "C1": "1 C at 1.26 Å and 6 Rb at 3.11 to 3.30 Å", "C2": "1 C at 1.26 Å and 6 Rb at 3.16 to 3.32 Å"}, "shortest_distances_of_other_pairs_Å": {"Rb–Rb": 3.81}, "lowest_mixture_of_other_formulas": [{"formula": "RbC8", "space_group": "Fddd", "share_of_atoms": 0.562, "formation_energy_eV_per_atom": -0.06, "structure_is_from": "the Materials Project"}, {"formula": "Rb", "share_of_atoms": 0.438}], "energy_above_that_mixture_meV_per_atom": 217}, "notes_on_the_results": {"notes": ["The relaxed crystal is itself among the listed phases, one from the Materials Project, and the Materials Project or the COD lists a sample in its space group.", "No moments survive from a start with parallel spins.", "The band gap is indirect, from Γ to the zone-boundary point k = (0, 0.5, 0.5). The least direct gap lies at Γ. Here k is in the reciprocal axes of the conventional cell."]}, "run_times": {"relaxation_and_ground_state": ["r²SCAN single point, 2 runs (16 atoms): 13 s (24 k-points, spin-polarised) and 15 s (90 k-points) on 4 vCPUs (AMD EPYC).", "r²SCAN relaxation (16 atoms, 24 k-points, 5 steps): 17 s on 4 vCPUs (AMD EPYC).", "r²SCAN single point with band energies (16 atoms, 24 k-points, bands at 59 k-points): 10 s on 16 vCPUs (AMD EPYC).", "r²SCAN single point with band energies (16 atoms, 24 k-points, bands at 22 k-points): 13 s on 4 vCPUs (AMD EPYC).", "Together these used 6.5 vCPU-minutes."]}}